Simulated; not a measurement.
{"formula": "BaGd2ZnO5", "space_group": "Pnma", "property": "the electronic and static permittivities, Born charges and optical vibrations at Γ", "method": {"name": "the dielectric response, starting from the crystal as relaxed in B3LYP", "program": "our DFT code", "as_run": ["Our DFT code calculated the response to a field and the vibrations at Γ by perturbation theory in B3LYP, for the relaxed crystal, in its magnetic order. The force constants come from a coarser k-mesh than usual, on which soft polar vibrations come out too soft."], "in_general": "Perturbation theory gives the electronic permittivity and, except in most magnets, the Born charges. Where it can't take the ground state's functional, another stands in. Harmonic vibrations give the ions' part. Against measurements, r²SCAN's electronic permittivity was typically 5% off (HSE06's 2%), at worst 31% high or 66% low, and the top frequency 3%. Across 120 crystals, r²SCAN's static permittivity was typically 4% off below 20, and 21% above. Our DFT code gives the electrons' response and force constants. A repeat uses VASP. Our own scripts take slopes where runs give only forces or Berry phases, impose symmetry and sum rules, find the modes, and apply Gonze and Lee's formulas."}, "notes": ["Our DFT code calculated the response to a field and the vibrations at Γ by perturbation theory in B3LYP, for the relaxed crystal, in its magnetic order. The force constants come from a coarser k-mesh than usual, on which soft polar vibrations come out too soft."], "caution": "Some of these results are doubtful; see the notes after them.", "structure": {"cell": {"a": 12.602, "b": 5.822, "c": 7.257}, "sites": [["Ba", "4c", 0.1011, 0.25, 0.0768], ["Gd", "4c", 0.2082, 0.25, 0.6163], ["Gd", "4c", 0.4259, 0.25, 0.8969], ["Zn", "4c", 0.3515, 0.25, 0.3079], ["O", "4c", 0.4016, 0.25, 0.568], ["O", "8d", 0.0669, 0.5044, 0.6635], ["O", "8d", 0.2248, 0.0033, 0.3525]], "relaxed_in": "B3LYP", "starting_structure": "a measured one from the Crystallography Open Database"}, "values": {"electronic_permittivity": null, "static_permittivity": null, "refractive_index": null, "birefringence": null, "lowest_optical_vibration_at_Γ_in_cm⁻¹": null, "highest_vibration_at_Γ_without_the_longitudinal_shift_in_cm⁻¹": null, "highest_vibration_at_Γ_with_the_longitudinal_shift_in_cm⁻¹": null}, "notes_on_the_results": {"notes": ["This tool's values are printed only as calculated, and are too unsure to count as results. It has a soft vibration that may be polar, which may need a finer k-mesh than is used for a cell of this size.", "Electronic permittivity ε∞, with the ions held: 4.09 along a, 4.05 along b and 4.00 along c, with a mean of 4.05. Well below the gap and above the vibrations, the mean gives a refractive index of 2.011, and the birefringence is 0.021.", "Born charges in e, as means over directions, with their range over an element's sites: Ba +2.75, Gd +3.77 to +3.87, Zn +2.16, O −2.55 to −2.48.", "Static permittivity, with the ions free and the cell held: 23.2 along a, 29.6 along b and 22.4 along c, with a mean of 25.1. Of the 21.0 that the ions add to the mean, 2.83 comes from the vibration at 187 cm⁻¹ (kinetic energy 89% O), 2.69 from that at 70 cm⁻¹ (63% O and 27% Ba) and 2.33 from that at 271 cm⁻¹ (74% O and 21% Zn). The lowest vibration that adds 0.1 or more is at 59 cm⁻¹ (71% Ba and 24% Gd), and adds 0.64. The polar vibrations' mean frequency, weighted by what each adds and taken over inverse squares, is 116 cm⁻¹.", "Optical vibrations at Γ, without the longitudinal shift, run from 37 to 578 cm⁻¹, and number 105. The lowest one's kinetic energy is 50% Gd, 28% O and 13% Ba, and the highest one's 99% O. With the field that a long polar wave brings, the highest frequency in any direction is 581 cm⁻¹."], "on_the_method": {"caveats": ["This tool's values are printed only as calculated, and are too unsure to count as results. It has a soft vibration that may be polar, which may need a finer k-mesh than is used for a cell of this size."]}}, "run_times": {"this_calculation": ["Our DFT code, B3LYP DFPT Γ-point phonons with their ground state (36 atoms, 8 k-points, spin-polarised): 2.0 h on 32 vCPUs (AMD EPYC).", "Our DFT code, B3LYP single point (36 atoms, 6 k-points, spin-polarised): 3.5 min on 16 vCPUs (Intel Xeon).", "Our DFT code, B3LYP DFPT permittivity and Born charges with their ground state, 2 runs (36 atoms, spin-polarised): 13 min (6 k-points) and 33 min (16 k-points) on 32 vCPUs (AMD EPYC).", "Together these used 90 vCPU-hours."]}}